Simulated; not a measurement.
{"formula": "YAgW2O8", "space_group": "C2/m", "property": "lattice thermal conductivity", "of": {"temperature_K": 300}, "method": {"name": "the phonons' Boltzmann equation with three-phonon, four-phonon and isotope scattering, and wave-like tunnelling between branches, on forces from r²SCAN", "program": "The DFT code, phono3py 4.13 and FourPhonon 1.3, with our own scripts for the force constants", "known_error": "In our test of r²SCAN near 300 K on 44 crystals that are bonded in three dimensions, it lay typically 13% above single crystals' measured values and 50% above polycrystals', and one in ten was off by a factor of 2."}, "notes": ["The crystal is taken as perfectly ordered, and any mixing of its elements on one kind of site, as in a solid solution, would usually lower the conductivity, and greatly if their masses differ widely.", "The conductivity is a mean over directions, for the perfect lattice as it is at 0 K, whether or not that survives to this temperature.", "The force constants were fitted to the forces in 70 randomly displaced supercells, with Born charges found by perturbation theory with r²SCAN.", "The strongest bonds set the cubic forces' share, which says little of a loosely held atom.", "The carriers' medians are weighted by the heat that each mode carries, and that of the free path needn't be the product of the other two. These medians follow whichever modes still carry the heat, so more scattering can raise them.", "Branches are counted from the lowest at each wavevector.", "The phonons' mesh has 250 wavevectors, and a listed mode's share of the heat is that of all its equivalent wavevectors together. The modes nearest Γ also stand for the longer waves that the mesh misses, so their shares, and those of the lowest frequencies, depend on the mesh. The four-phonon rates are sampled at random, so the lifetime and share of a mode that is scattered mostly that way can be far off.", "Tunnelling between branches is in the conductivity, and is left out of the shares of the heat and of the medians.", "The grains' walls are taken to scatter every phonon. The values by axis within one grain have the bulk crystal's tunnelling.", "Wavevectors q are in the reciprocal axes of the conventional cell.", "The values leave out spin–orbit coupling.", "The remaining notes are on the crystal's structure and ground state.", "r²SCAN puts Cu's and Ag's filled d levels too high, so such a compound's gap is typically 0.8 to 1.5 eV too narrow, and can close."], "caution": "The crystal's structure or ground state is in some doubt; see the notes after the results.", "structure": {"cell": {"a": 9.884, "b": 10.733, "c": 7.217, "beta": 127.24}, "sites": [["Ag", "4i", 0.1841, 0, 0.5166], ["Y", "4g", 0, 0.1941, 0], ["W", "4h", 0, 0.3334, 0.5], ["W", "4i", 0.2933, 0, 0.0301], ["O", "4i", 0.0596, 0, 0.8672], ["O", "4i", 0.4782, 0, 0.662], ["O", "8j", 0.0485, 0.2337, 0.3524], ["O", "8j", 0.1713, 0.3705, 0.0891], ["O", "8j", 0.2254, 0.3754, 0.7538]], "relaxed_in": "r²SCAN", "starting_structure": "a calculated one from the Materials Cloud three-dimensional crystals database, as copied in the data set Massive Atomic Diversity"}, "values": {"conductivity_W_per_m_K": 1.3, "conductivity_by_axis_W_per_m_K": {"a": 1.3, "b": 1.2, "c": 1.3}, "principal_conductivities_W_per_m_K": [1.2, 1.3, 1.4], "isotopically_pure_conductivity_W_per_m_K": 1.3, "conductivity_in_100_nm_grains_W_per_m_K": 1.2, "conductivity_by_axis_within_one_100_nm_grain_W_per_m_K": {"a": 1.2, "b": 1.1, "c": 1.2}, "frequency_below_which_heat_is_carried_in_100_nm_grains_cm-1": {"50%": 80, "90%": 429}, "percent_of_heat_by_the_lowest_three_branches_in_100_nm_grains": 29, "lattice_thermal_diffusivity_mm2_per_s": 0.52, "isochoric_heat_capacity_MJ_per_m3_K": 2.48, "heat_carriers": {"median_free_path_nm": 3.6, "median_speed_km_per_s": 1.7, "median_lifetime_ps": 2.6, "percent_of_heat_capacity_that_carries_half_the_heat": 2.1}, "frequency_below_which_heat_is_carried_cm-1": {"50%": 59, "90%": 404}, "percent_of_heat_by_frequency_cm-1": {"0 to 100": 62, "100 to 200": 14, "200 to 300": 9, "300 to 400": 5, "400 to 500": 3, "500 to 600": 1, "600 to 700": 2, "over 700": 4}, "percent_of_heat_by_branch": {"1": 8, "2": 17, "3": 9, "4": 6, "5": 11, "6": 1, "7 to 72": 47}, "modes_that_carry_the_most_heat": [{"branch": 2, "at": "q = (0, 1/5, 0)", "equivalent_wavevectors": 2, "frequency_cm-1": 15, "speed_km_per_s": 2.5, "lifetime_ps": 45, "percent_of_heat": 4.0}, {"branch": 2, "at": "q = (1/5, 0, 0)", "equivalent_wavevectors": 2, "frequency_cm-1": 20, "speed_km_per_s": 2.3, "lifetime_ps": 31, "percent_of_heat": 3.8}, {"branch": 5, "at": "q = (1/5, 0, −1/5)", "equivalent_wavevectors": 2, "frequency_cm-1": 43, "speed_km_per_s": 4.1, "lifetime_ps": 6.8, "percent_of_heat": 2.8}, {"branch": 2, "at": "q = (1/5, 0, −1/5)", "equivalent_wavevectors": 2, "frequency_cm-1": 22, "speed_km_per_s": 2.2, "lifetime_ps": 23, "percent_of_heat": 2.8}, {"branch": 1, "at": "q = (1/5, 0, 0)", "equivalent_wavevectors": 2, "frequency_cm-1": 19, "speed_km_per_s": 2.2, "lifetime_ps": 23, "percent_of_heat": 2.4}, {"branch": 5, "at": "q = (0, 0, 1/5)", "equivalent_wavevectors": 2, "frequency_cm-1": 55, "speed_km_per_s": 4.1, "lifetime_ps": 5.2, "percent_of_heat": 1.9}, {"branch": 5, "at": "q = (1/5, 0, 0)", "equivalent_wavevectors": 2, "frequency_cm-1": 41, "speed_km_per_s": 4.1, "lifetime_ps": 5.1, "percent_of_heat": 1.9}, {"branch": 1, "at": "q = (0, 1/5, 0)", "equivalent_wavevectors": 2, "frequency_cm-1": 12, "speed_km_per_s": 1.9, "lifetime_ps": 33, "percent_of_heat": 1.8}], "heat_capacity_weighted_anharmonic_linewidth_percent_of_frequency": 3.7, "cubic_forces_at_classical_thermal_displacements_percent_of_harmonic": 14, "four_phonon_percent_of_heat_carrying_phonons_scattering": 16, "tunnelling_percent_of_conductivity": 26}, "ground_state": {"method": "r²SCAN", "program": "dft", "energy_above_hull_meV_per_atom": 0, "magnetic_order": "none"}, "notes_on_the_results": {"notes": ["The direction of the lowest principal value lies along b.", "The conductivity would be 18% higher without four-phonon scattering, and unchanged in the relaxation-time approximation.", "Our own correction for the longest sound waves, which phono3py's mesh samples poorly, gives 10% of the conductivity.", "Tunnelling isn't calculated again for the mean values without four-phonon scattering, with one isotope of each element and in grains, but is held at 0.34 W/(m K).", "By the fitted force constants, the lowest optical mode at Γ is 30 cm⁻¹, moving the atoms mostly along b, with 97% of its kinetic energy on Ag; and the lowest mode of the waves that double the cell, at q = (0, 0, 1/2), is 26 cm⁻¹, moving the atoms mostly along b, with 82% of its kinetic energy on Ag and 12% on W. Under 40 cm⁻¹ the fit can be off by tens of cm⁻¹, and can hide a weak instability.", "A separate calculation of its harmonic spectrum, by frozen waves, found no imaginary mode at its own wavevectors.", "The remaining notes are on the crystal's structure and ground state.", "Learned potentials relaxed some other structures of this formula and put them higher, and DFT didn't calculate them, so one may still be lower."]}, "run_times": {"this_property": ["Drawing of randomly displaced supercells: 2 s on 4 vCPUs (AMD EPYC).", "r²SCAN single point, 70 runs: from 9 s (72 atoms, 4 k-points) to 44 s (120 atoms, 2×2×2 k-mesh) on 16 vCPUs, summing to 21 min.", "r²SCAN single point, 4 runs (96 atoms, 2 k-points): 22 to 23 s each on 4 vCPUs (AMD EPYC), summing to 91 s.", "r²SCAN DFPT permittivity and Born charges with their ground state (24 atoms, 36 k-points, further k-points of its own for the field's response): 31 s on 16 vCPUs (AMD EPYC).", "phono3py and FourPhonon, phonon Boltzmann transport with three-phonon scattering and randomly sampled four-phonon processes, after a fit of force constants to given forces (24 atoms, 250 three-phonon q-points): 6.0 min on 16 vCPUs (Intel Xeon).", "Together these used 7.4 vCPU-hours."]}}